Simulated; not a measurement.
{"formula": "Sr2PtScO6", "space_group": "C2/m", "property": "electric field gradients and quadrupole couplings", "method": {"name": "r²SCAN", "program": "dft", "known_error": "In our tests on 74 crystals, none a known magnet or with a U, 83 quadrupole couplings lay typically 10% from the measured ones, but small ones can be far off, and in four salts with nearly degenerate d orbitals Fe's Mössbauer splittings were mostly 1.6 to 3 times too large."}, "notes": ["The gradients are for atoms at rest. Vzz is the tensor's principal value of largest size. A coupling is the size of eQVzz/h, for the isotope's tabulated quadrupole moment Q (Stone, IAEA, INDC(NDS)-0833, 2021). A site's number counts its element's sites in the structure's order.", "Spin–orbit coupling is left out, which can move the gradients at and beside Pt. In our tests it moved some heavy elements' by next to nothing, and Bi's in Bi₂Se₃ by over half.", "The gradients are those of the magnetic state, whose order, uneven filling of the orbitals or slight distortion can give a site a gradient or an asymmetry that the structure's symmetry forbids. Where it makes a site's atoms differ, the largest is given. An NQR line leaves out the hyperfine field of that order, which would split it.", "The remaining notes are on the crystal's structure and ground state.", "Without a U, r²SCAN can turn an insulating oxide or halide with moments into a metal.", "The magnetic orders were compared without spin–orbit coupling, which is strong on Pt, and can change which is lowest.", "r²SCAN can give a metal moments that are too large, or that the real one lacks, and can choose the wrong order."], "caution": "Some of these results are doubtful; see the notes after them.", "structure": {"cell": {"a": 9.77, "b": 5.634, "c": 5.691, "beta": 125.46}, "sites": [["Sr", "4i", 0.2508, 0, 0.7542], ["Pt", "2a", 0, 0, 0], ["Sc", "2d", 0, 0.5, 0.5], ["O", "4i", 0.2439, 0, 0.2995], ["O", "8j", 0.0294, 0.2448, 0.7857]], "relaxed_in": "r²SCAN", "starting_structure": "a guess, made by putting other elements into another crystal's structure, and relaxing or resizing it with learned potentials"}, "values": {"sites": {"Sr": {"Vzz_1e21_V_per_m2": -2.47, "asymmetry": 0.48, "isotope": "87Sr", "quadrupole_coupling_size_MHz": 18.2, "highest_NQR_line_MHz": 2.98}, "Pt": {"Vzz_1e21_V_per_m2": null}, "Sc": {"Vzz_1e21_V_per_m2": 0.36, "asymmetry": 0.19, "Vzz_axis": "along b", "isotope": "45Sc", "quadrupole_coupling_size_MHz": 1.89, "highest_NQR_line_MHz": 0.403}, "O1": {"Vzz_1e21_V_per_m2": 10.4, "asymmetry": 0.13, "isotope": "17O", "quadrupole_coupling_size_MHz": 6.43, "highest_NQR_line_MHz": 1.92}, "O2": {"Vzz_1e21_V_per_m2": 10.4, "asymmetry": 0.02, "isotope": "17O", "quadrupole_coupling_size_MHz": 6.41, "highest_NQR_line_MHz": 1.92}}}, "ground_state": {"method": "r²SCAN", "program": "dft", "energy_above_hull_meV_per_atom": 0, "magnetic_order": "ferromagnetic"}, "notes_on_the_results": {"notes": ["In 10²¹ V/m², Vzz comes out as +1.1 (asymmetry 0.33) at Pt. That isn't given as a value, since it's what is left of large parts that cancel, on which our codes have disagreed.", "At Sr, O1 and O2, a coarser mesh of k-points may change the gradient by up to a quarter, or by 0.04 × 10²¹ V/m² where it is small.", "The remaining notes are on the crystal's structure and ground state.", "Learned potentials relaxed some other structures of this formula and put them higher, and DFT didn't calculate them, so one may still be lower.", "Spin–orbit coupling takes the ground state's largest spin moment from 0.33 to 0.06 μB."]}, "run_times": {"this_property": ["r²SCAN single point with electric field gradients, 2 runs (10 atoms, spin-polarised): 56 s (1,584 k-points) and 2.2 min (15×15×15 k-mesh) on 16 vCPUs (AMD EPYC)."]}}